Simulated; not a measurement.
{"formula": "Mg3Ni6Ga2", "space_group": "Im-3m", "property": "electric field gradients and quadrupole couplings", "method": {"name": "r²SCAN", "program": "our DFT code", "known_error": "In our tests on 74 crystals, 83 quadrupole couplings of various elements lay typically 10% from the measured ones, and within 25% four times in five, though small ones can be far off."}, "notes": ["The gradients are for atoms at rest. Vzz is the tensor's principal value of largest size. A coupling is the size of eQVzz/h, for the isotope's tabulated quadrupole moment Q (Stone, IAEA, INDC(NDS)-0833, 2021).", "The gradient at Ni is less sure than the known error says. In our repeats of gradients over 0.3 × 10²¹ V/m² that passed our other checks, our DFT code's and VASP's sizes differed by over a quarter at 17 of 48 sites of Ni and 12 of 44 of Ir, against 4% of all others."], "caution": "Some of these results are doubtful; see the notes after them.", "values": {"sites": {"Mg": {"Vzz_1e21_V_per_m2": 0.78, "asymmetry": 0.0, "isotope": "25Mg", "quadrupole_coupling_size_MHz": 3.75, "highest_NQR_line_MHz": 1.12}, "Ni": {"Vzz_1e21_V_per_m2": -2.56, "asymmetry": 0.85, "isotope": "61Ni", "quadrupole_coupling_size_MHz": 10.0, "highest_NQR_line_MHz": 5.59}, "Ga": {"Vzz_1e21_V_per_m2": 13.8, "asymmetry": 0.0, "Vzz_axis": "along ⟨111⟩", "isotope": "69Ga", "quadrupole_coupling_size_MHz": 57.0, "highest_NQR_line_MHz": 28.5}}}, "structure": {"cell": {"a": 8.475}, "sites": [["Mg", "12e", 0.2904, 0, 0], ["Ni", "24h", 0, 0.3382, 0.3382], ["Ga", "8c", 0.25, 0.25, 0.25]], "relaxed_in": "r²SCAN", "starting_structure": "a calculated one from the Alexandria database"}, "ground_state": {"method": "r²SCAN", "program": "our DFT code", "energy_above_hull_meV_per_atom": 52, "magnetic_order": "none"}, "notes_on_the_results": {"notes": ["Among the atoms of Ga, Vzz lies along 4 different directions.", "By Löwdin's projections, Ga's p orbital along the axis of Vzz holds 0.96 electrons, and the two across it 1.00 each on average. These counts move charge from anions to cations, so they compare only between sites with like neighbours, and to about 0.03 electron. In our tests an imbalance of under 0.2 electron followed the gradient poorly.", "At Mg and Ni, a coarser mesh of k-points may change the gradient by up to a quarter, or by 0.04 × 10²¹ V/m² where it is small.", "Where the asymmetry is near 1, Vzz's sign and axis say little."]}, "run_times": {"this_property": ["Our DFT code, r²SCAN single point with electric field gradients (22 atoms, 9×9×9 k-mesh): 18 s on 16 vCPUs (Intel Xeon).", "Our DFT code, r²SCAN single point with electric field gradients (22 atoms, 7×7×7 k-mesh): 34 s on 4 vCPUs (Intel Xeon).", "Our DFT code, r²SCAN single point (22 atoms, 7×7×7 k-mesh): 55 s on 4 vCPUs (Intel Xeon).", "Together these used 11 vCPU-minutes."]}}